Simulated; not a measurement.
{"formula": "Tl(NH3)2Br", "space_group": "C2/c", "property": "refractive index and optical absorption", "method": {"name": "r²SCAN+rVV10 by independent particles, moved to HSE06's gap, without excitons, local fields, phonons or spin–orbit coupling", "program": "dft", "known_error": "In our tests on 54 crystals with direct gaps over 1.2 eV, it missed the refractive index measured below the gap by 3% on average, while Abbe numbers were about a quarter too high, and absorption near the edge was often only half the measured."}, "notes": ["Local fields would lower the index and the absorption most for light polarised perpendicular to its chains.", "The onsets share the error of HSE06's gap. In our tests on ten halides of Tl or Pb, HSE06 without spin–orbit coupling missed the measured gap by 0.3 eV on average, either way.", "In our tests on five halides of Tl or Pb, HSE06's gap with the coupling was 0.4 to 1.0 eV narrower than the measured one.", "Coordinates of k are in the reciprocal axes of the conventional cell.", "The remaining notes are on the crystal's structure and ground state.", "Without spin–orbit coupling, the gap in r²SCAN+rVV10 of a halide of Tl or Pb is typically about 10% too narrow.", "With spin–orbit coupling a gap in r²SCAN+rVV10 is usually too narrow, so it needn't be nearer the real one than the gap without."], "caution": "Some of these results are doubtful; see the notes after them.", "values": {"refractive_index_at_long_wavelengths": 1.83, "electronic_permittivity": 3.37, "refractive_index_at_589_nm": 1.89, "refractive_index_at_589_nm_by_polarisation": {"nearly perpendicular to the bc plane": 1.85, "along b": 1.9, "at 4° from c": 1.93}, "birefringence_at_long_wavelengths": 0.063, "birefringence_at_589_nm": 0.078, "abbe_number": 20, "onset_of_direct_absorption_at_1_per_μm_eV": 4.49, "onset_above_band_gap_eV": 0.03, "onset_of_direct_absorption_at_10_per_μm_eV": 4.6, "direct_absorption_at_589_nm_per_μm": 0, "efficiency_of_an_ideal_solar_cell_0.5_μm_thick_by_direct_absorption_percent": 0.0}, "structure": {"cell": {"a": 9.879, "b": 9.088, "c": 6.069, "beta": 80.72}, "sites": [["Tl", "4e", 0, 0.1577, 0.25], ["N", "8f", 0.1787, 0.3701, 0.1913], ["H", "8f", 0.1312, 0.466, 0.2455], ["H", "8f", 0.2112, 0.3811, 0.0248], ["H", "8f", 0.2373, 0.1457, 0.7339], ["Br", "4e", 0, 0.7132, 0.25]], "relaxed_in": "r²SCAN+rVV10", "starting_structure": "a calculated one from the Alexandria database"}, "ground_state": {"method": "r²SCAN+rVV10", "program": "dft", "energy_above_hull_meV_per_atom": 12, "magnetic_order": "none"}, "notes_on_the_results": {"notes": ["Every transition is moved up by 0.61 eV, which makes the least direct gap 4.49 eV, as in HSE06. The band gap in HSE06 is 4.46 eV, and without phonons nothing is absorbed between the two.", "The transition across r²SCAN+rVV10's least direct gap, at a point near k = (0.5, 0.49, 0.19), is allowed: its Kane energy 2|p|²/m is 1.17 eV, as a mean over polarisations.", "The polarisations' onsets lie close together: their spread, from where one reaches 1 per μm to where all do, is 0.07 eV.", "Up to 11 eV, the mean ε₂, smoothed by 0.1 eV, has peaks of 5.2 at 5.7 eV, 2.8 at 8.0 eV and 2.6 at 9.5 eV.", "Spin–orbit coupling, which is left out, narrows the least direct gap by 0.18 eV, and may move the onsets by as much."]}, "run_times": {"this_property": ["HSE06 single point with band energies (20 atoms, 3×3×3 k-mesh, bands at 8 k-points): 18 s on 16 vCPUs (Intel Xeon).", "r²SCAN+rVV10 single point with independent-particle optics (20 atoms, 60 k-points, 95 bands, k·p interpolation between the k-points): 55 s on 4 vCPUs (Intel Xeon).", "r²SCAN+rVV10 single point with independent-particle optics (20 atoms, 60 k-points, 1 k-point for the optics, 35 empty bands): 30 s on 4 vCPUs (Intel Xeon).", "Together these used 10 vCPU-minutes."]}}